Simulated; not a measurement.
{"molecule": "Rh(EtCp)(cod)", "what": "How (1,5-cyclooctadiene)(ethylcyclopentadienyl)rhodium ionises, takes up an electron and breaks into ions, in the gas", "formula": "C15H21Rh", "ligands": {"EtCp": "ethylcyclopentadienyl", "cod": "1,5-cyclooctadiene"}, "about": "Each species is calculated as one molecule in vacuum, in its lowest form found. Molecules are chosen to fill series, and some have never been made.", "series": ["The ions of Rh(cod)X, in the gas", "The ions of Rh(EtCp)L (L neutral), in the gas", "Ions by the loss of X from Rh(cod)X, in the gas", "Ions by the loss of EtCp from Rh(EtCp)L (L neutral), in the gas", "Ions by the loss of cod from Rh(cod)X, in the gas", "Ions by the loss of L from Rh(EtCp)L (L neutral), in the gas"], "method": {"program": "PySCF 2.15.1, with density fitting. Our own code converges most of its orbitals, by direct minimisation, moves the atoms, and does some of its sums in a faster order.", "structures": "Relaxed in ωB97X-D3(BJ) and def2-TZVP (def2-SVP on C and H past 12 atoms), with core potentials beyond Kr, and with diffuse s and p functions for an anion. Differences of its forces gave the harmonic vibrations. Hirshfeld's charges and spins rest on spherical, spin-restricted Hartree–Fock atoms in their ground configurations, with fractional fillings.", "search": "A neutral's shapes, conformers and spins were searched with the learned potential OrbMol-v2, and then with DFT. Each ion was relaxed in its likely spins, first in def2-SVP, from the neutral's structure, from forms that the potential proposed and, with up to 8 atoms, from stretched and bent ones. It's the lowest form that any start reached, even if its bonds changed. Other isomers weren't searched for, and may lie lower.", "energies": "Differences of single points on those structures, with all electrons and scalar relativity (X2C), in x2c-TZVPPall with diffuse s, p and d functions (on H, x2c-TZVPall with a diffuse s). Each electronic state is the lowest found in ωB97X-D3(BJ), and the other methods start from it. Open shells are unrestricted, and so is a singlet where that was found to lower it. The main method is ωB97M-V, whose VV10 term is added after convergence, and B2GP-PLYP is a double hybrid. Each species has the spin that is lowest in ωB97M-V, unless all three other functionals put another lower. PBE0, and r²SCAN more so, tend to spread a hole or an extra electron too widely, which makes such ions too stable. An anion counts only if it holds its electron, in ωB97M-V and at its own structure, since the energy of one that doesn't depends on the basis.", "shared_terms": "Every method's value includes the same spin–orbit shift, from two-component X2C with Boettger's screening, in a split-valence basis, with 30% exact and 70% non-collinear Slater exchange, whose spin part is scaled where a transition metal's spin would otherwise change. In tests that scaling itself lowered a state by up to 0.14 eV (2% of an ionisation energy), and which states had it isn't recorded. The shift can also miss much of a degenerate level's lowering, which matters most in small radicals of heavy metals. Adiabatic values and thresholds are for 0 K, with the same unscaled zero-point energies. Vertical ones have none. An affinity is positive where the anion lies below the neutral.", "neutrals_whose_search_was_refined_in_PBE0-D3(BJ)_in_dft": ["Rh(EtCp)(cod)", "Rh(cod)", "EtCp", "Rh(EtCp)", "cod"]}, "checks_against_measurements": ["On 24 measured vertical ionisation energies of transition metals' compounds (d⁰ and d¹⁰ halides and oxides, metallocenes and two carbonyls), ωB97M-V is off by a mean of 0.22 eV (2.3%), which passes the limit of 5% that was set beforehand, as do its trends. It had no case like this one, so this counts as unchecked.", "On 23 measured adiabatic ionisation energies of transition metals' compounds (small oxides, carbonyls, Cp compounds and three monofluorides), ωB97M-V is off by a mean of 0.22 eV (2.9%), which passes the limit of 5% that was set beforehand, as do its trends. It had no case like this one, so this counts as unchecked.", "On 36 measured adiabatic electron affinities of transition metals' compounds (mostly oxides and carbonyls, with only two halides), ωB97M-V is off by a mean of 0.20 eV (9.8%), which passes the limit of 12% that was set beforehand, as do its trends. It had no case like this one, so this counts as unchecked.", "On 14 measured vertical detachment energies (two thirds of them of metal halides' closed-shell anions), ωB97M-V is off by a mean of 0.13 eV (2.7%), but that is too few to judge. It gave no value for 1 more. Its mean signed error is -2.0%, and its largest is 0.22 eV. Its differences between related molecules are 17% off, and 5 of the 5 that are clearly not zero have the right sign. The other methods' mean errors are PBE0-D3(BJ) 11.1% on 14, r²SCAN-D4 15.0% on 14, B2GP-PLYP-D3(BJ) 5.4% on 14, CCSD(T) 1.2% on 14.", "On 16 measured thresholds of dissociative ionisation (of halomethanes, three hydrides and three carbonyls), ωB97M-V is off by a mean of 0.25 eV (2.1%), which passes the limit of 3% that was set beforehand, as do its trends. It had no case like this one, so this counts as unchecked.", "Vertical affinities and the other thresholds have no check of their own."], "check_of_the_search": "120 of these molecules, of up to 25 atoms, were drawn at random and calculated again from other starts, with twice the search. Of 63 main-group ones, 59 kept their ionisation energies and adiabatic affinity within 0.05 eV (about 0.5% of an ionisation energy), and in 1 a value changed by over 0.2 eV or only one search found the ion. Of 57 with a transition metal, 54 kept their ionisation energies and adiabatic affinity within 0.05 eV (about 0.5% of an ionisation energy), and in none a value changed by over 0.2 eV or only one search found the ion.", "check_in_a_second_code": "Psi4 1.11 repeated ωB97M-V's single points for 56 small molecules drawn at random, from its own first guess and with no search for the electronic state. Of 99 adiabatic ionisation energies and affinities, 88 agree within 0.02 eV (about 0.2% of an ionisation energy, or 1% of an affinity), and 9 differ by over 0.1 eV. In 8 of those Psi4's total energies are the higher, as they would be if it stopped in a higher state. The median difference is 0.3 meV. ", "doubts": ["Some of these results are doubtful; see the notes after them."], "ionisation": {"vertical_ionisation_energy": {"eV": {"ωB97M-V": 6.88, "PBE0-D3(BJ)": 6.75, "r²SCAN-D4": 6.7, "B2GP-PLYP-D3(BJ)": 6.87}, "agreement": "They agree on its sign, and span 0.18 eV (3% of ωB97M-V's).", "of_which_eV": {"spin–orbit": -0.01}}, "adiabatic_ionisation_energy": {"eV": {"ωB97M-V": 6.37, "PBE0-D3(BJ)": 6.35, "r²SCAN-D4": 6.35, "B2GP-PLYP-D3(BJ)": 6.59}, "agreement": "They agree on its sign, and span 0.24 eV (4% of ωB97M-V's).", "of_which_eV": {"zero-point": 0.02, "spin–orbit": -0.01}}, "the_ion's_relaxation_from_the_neutral's_structure_in_ωB97M-V_eV": -0.54, "the_orbital_that_is_emptied_in_ωB97M-V": {"percent_on": {"C 2p": 70, "Rh 4d": 22, "H 1s": 4}, "rms_radius_Å": 2.2, "without_that_electron_it_is_a": "doublet"}}, "attachment": {"adiabatic_electron_affinity": {"eV": {"ωB97M-V": -0.29, "PBE0-D3(BJ)": -0.31, "r²SCAN-D4": -0.17, "B2GP-PLYP-D3(BJ)": -0.4}, "agreement": "They agree on its sign, and span 0.23 eV (79% of ωB97M-V's).", "of_which_eV": {"zero-point": 0.2, "spin–orbit": 0.0}}, "anion's_vertical_detachment_energy": {"eV": {"ωB97M-V": 0.27, "PBE0-D3(BJ)": 0.24, "r²SCAN-D4": 0.26, "B2GP-PLYP-D3(BJ)": 0.2}, "agreement": "They agree on its sign, and span 0.07 eV (26% of ωB97M-V's).", "of_which_eV": {"spin–orbit": 0.0}}, "the_extra_electron's_orbital_in_the_relaxed_anion_in_ωB97M-V": {"percent_on": {"Rh 4d": 51, "C 2p": 41}, "rms_radius_Å": 2.1, "without_that_electron_it_is_a": "singlet"}, "notes": ["At the neutral's structure, Rh(EtCp)(cod)⁻ isn't bound in these calculations, so no vertical affinity is given.", "In ωB97M-V the anion lies above the neutral and a free electron, so it's at best metastable."]}, "breaking": {"a_threshold_is": "The least energy that an electron has to bring, for two parts at rest in their lowest forms. An ion can appear later than that, since no barrier or rate of breaking is calculated, and attachment happens only at the molecule's resonances, which aren't calculated either. A negative threshold means that the step gives out energy. To break a bond into neutrals or an ion pair, an electron usually has to excite the molecule first, which can take several eV more than the energy given. Only the breaks that are listed were calculated, and another, such as one within a ligand or the loss of H2 or HX, may need less.", "breaks": [{"parts": [{"species": "Rh(cod)", "name": "(1,5-cyclooctadiene)rhodium", "spins": {"Rh(cod)": "doublet", "Rh(cod)⁺": "singlet", "Rh(cod)⁻": "singlet"}, "in_ωB97M-V_eV": {"adiabatic ionisation energy": 5.95, "adiabatic electron affinity": 0.02}}, {"species": "EtCp", "name": "ethylcyclopentadienyl radical", "spins": {"EtCp": "doublet", "EtCp⁺": "triplet", "EtCp⁻": "singlet"}, "in_ωB97M-V_eV": {"adiabatic ionisation energy": 7.92, "adiabatic electron affinity": 1.67}}], "thresholds": [{"bond dissociation energy at 0 K": "Rh(EtCp)(cod) → Rh(cod) + EtCp", "eV": {"ωB97M-V": 3.95, "PBE0-D3(BJ)": 3.87, "r²SCAN-D4": 3.87, "B2GP-PLYP-D3(BJ)": 4.35}, "agreement": "They agree on its sign, and span 0.48 eV (12% of ωB97M-V's).", "of_which_eV": {"zero-point": -0.2, "spin–orbit": 0.0}}, {"dissociative ionisation": "e⁻ + Rh(EtCp)(cod) → Rh(cod)⁺ + EtCp + 2 e⁻", "eV": {"ωB97M-V": 9.9, "PBE0-D3(BJ)": 9.79, "r²SCAN-D4": 9.78, "B2GP-PLYP-D3(BJ)": 10.3}, "agreement": "They agree on its sign, and span 0.52 eV (5% of ωB97M-V's).", "of_which_eV": {"zero-point": -0.14, "spin–orbit": 0.0}, "dissociation_energy_of_Rh(EtCp)(cod)⁺_into_these_in_ωB97M-V_eV": 3.54}, {"dissociative ionisation": "e⁻ + Rh(EtCp)(cod) → Rh(cod) + EtCp⁺ + 2 e⁻", "eV": {"ωB97M-V": 11.88, "PBE0-D3(BJ)": 11.69, "r²SCAN-D4": 11.63, "B2GP-PLYP-D3(BJ)": 12.16}, "agreement": "They agree on its sign, and span 0.53 eV (4% of ωB97M-V's).", "of_which_eV": {"zero-point": -0.18, "spin–orbit": 0.0}, "dissociation_energy_of_Rh(EtCp)(cod)⁺_into_these_in_ωB97M-V_eV": 5.51}, {"dissociative attachment": "e⁻ + Rh(EtCp)(cod) → Rh(cod)⁻ + EtCp", "eV": {"ωB97M-V": 3.93, "PBE0-D3(BJ)": 3.89, "r²SCAN-D4": 3.77, "B2GP-PLYP-D3(BJ)": 4.05}, "agreement": "They agree on its sign, and span 0.28 eV (7% of ωB97M-V's).", "of_which_eV": {"zero-point": -0.31, "spin–orbit": 0.0}, "dissociation_energy_of_Rh(EtCp)(cod)⁻_into_these_in_ωB97M-V_eV": 3.64}, {"dissociative attachment": "e⁻ + Rh(EtCp)(cod) → Rh(cod) + EtCp⁻", "eV": {"ωB97M-V": 2.29, "PBE0-D3(BJ)": 2.26, "r²SCAN-D4": 2.3, "B2GP-PLYP-D3(BJ)": 2.62}, "agreement": "They agree on its sign, and span 0.36 eV (16% of ωB97M-V's).", "of_which_eV": {"zero-point": -0.23, "spin–orbit": 0.0}, "dissociation_energy_of_Rh(EtCp)(cod)⁻_into_these_in_ωB97M-V_eV": 2.0}, {"ion pair": "e⁻ + Rh(EtCp)(cod) → Rh(cod)⁺ + EtCp⁻ + e⁻", "eV": {"ωB97M-V": 8.24, "PBE0-D3(BJ)": 8.17, "r²SCAN-D4": 8.2, "B2GP-PLYP-D3(BJ)": 8.57}, "agreement": "They agree on its sign, and span 0.40 eV (5% of ωB97M-V's).", "of_which_eV": {"zero-point": -0.16, "spin–orbit": 0.0}}]}, {"parts": [{"species": "Rh(EtCp)", "name": "(ethylcyclopentadienyl)rhodium", "spins": {"Rh(EtCp)": "triplet", "Rh(EtCp)⁺": "doublet", "Rh(EtCp)⁻": "quartet"}, "in_ωB97M-V_eV": {"adiabatic ionisation energy": 6.28, "adiabatic electron affinity": 0.52}}, {"species": "cod", "name": "1,5-cyclooctadiene", "spins": {"cod": "singlet", "cod⁺": "doublet"}, "in_ωB97M-V_eV": {"adiabatic ionisation energy": 8.54}, "notes": ["No form of cod⁻ was found that holds its electron and lies less than 1 eV above cod, in ωB97X-D3(BJ) and without zero-point energy."]}], "thresholds": [{"bond dissociation energy at 0 K": "Rh(EtCp)(cod) → Rh(EtCp) + cod", "eV": {"ωB97M-V": 3.47, "PBE0-D3(BJ)": 3.69, "r²SCAN-D4": 3.97, "B2GP-PLYP-D3(BJ)": 4.29}, "agreement": "They agree on its sign, and span 0.82 eV (24% of ωB97M-V's).", "of_which_eV": {"zero-point": -0.12, "spin–orbit": -0.01}}, {"dissociative ionisation": "e⁻ + Rh(EtCp)(cod) → Rh(EtCp)⁺ + cod + 2 e⁻", "eV": {"ωB97M-V": 9.75, "PBE0-D3(BJ)": 9.94, "r²SCAN-D4": 10.14, "B2GP-PLYP-D3(BJ)": 10.42}, "agreement": "They agree on its sign, and span 0.67 eV (7% of ωB97M-V's).", "of_which_eV": {"zero-point": -0.11, "spin–orbit": -0.01}, "dissociation_energy_of_Rh(EtCp)(cod)⁺_into_these_in_ωB97M-V_eV": 3.39}, {"dissociative ionisation": "e⁻ + Rh(EtCp)(cod) → Rh(EtCp) + cod⁺ + 2 e⁻", "eV": {"ωB97M-V": 12.01, "PBE0-D3(BJ)": 12.03, "r²SCAN-D4": 12.22, "B2GP-PLYP-D3(BJ)": 12.81}, "agreement": "They agree on its sign, and span 0.80 eV (7% of ωB97M-V's).", "of_which_eV": {"zero-point": -0.18, "spin–orbit": -0.01}, "dissociation_energy_of_Rh(EtCp)(cod)⁺_into_these_in_ωB97M-V_eV": 5.64}, {"dissociative attachment": "e⁻ + Rh(EtCp)(cod) → Rh(EtCp)⁻ + cod", "eV": {"ωB97M-V": 2.95, "PBE0-D3(BJ)": 3.06, "r²SCAN-D4": 3.18, "B2GP-PLYP-D3(BJ)": 3.66}, "agreement": "They agree on its sign, and span 0.71 eV (24% of ωB97M-V's).", "of_which_eV": {"zero-point": -0.15, "spin–orbit": -0.01}, "dissociation_energy_of_Rh(EtCp)(cod)⁻_into_these_in_ωB97M-V_eV": 2.67}, {"ion pair": "e⁻ + Rh(EtCp)(cod) → Rh(EtCp)⁻ + cod⁺ + e⁻", "eV": {"ωB97M-V": 11.49, "PBE0-D3(BJ)": 11.4, "r²SCAN-D4": 11.43, "B2GP-PLYP-D3(BJ)": 12.19}, "agreement": "They agree on its sign, and span 0.79 eV (7% of ωB97M-V's).", "of_which_eV": {"zero-point": -0.22, "spin–orbit": -0.01}}]}], "notes": ["In ωB97M-V the lowest dissociative ionisation here is e⁻ + Rh(EtCp)(cod) → Rh(EtCp)⁺ + cod + 2 e⁻, at 9.75 eV. Another is lower in PBE0-D3(BJ), r²SCAN-D4 and B2GP-PLYP-D3(BJ).", "In ωB97M-V the lowest dissociative attachment here is e⁻ + Rh(EtCp)(cod) → Rh(cod) + EtCp⁻, at 2.29 eV. It's the lowest in the other methods too."]}, "structures": [{"species": "Rh(EtCp)(cod)", "spin": "singlet", "in_ωB97X-D3(BJ)": {"parts": [{"part": "Rh", "count": 1, "Hirshfeld_charge_e": 0.35}, {"part": "EtCp", "count": 1, "distances_Å": {"Rh–C": [2.21, 2.215, 2.259, 2.274, 2.282]}, "Hirshfeld_charge_e": -0.12}, {"part": "cod", "count": 1, "distances_Å": {"Rh–C": [2.092, 2.094, 2.1, 2.107]}, "Hirshfeld_charge_e": -0.23}], "angles_degrees": {"EtCp–Rh–cod": [178]}, "zero_point_energy_eV": 8.899, "atoms_Å": "Rh 0.000 0.000 0.000; C 1.244 -1.674 0.906; C 0.536 -2.210 -0.193; C -0.462 -3.336 -0.182; C -1.244 -3.460 1.124; C 0.948 -1.468 -1.361; C 1.958 -0.530 -0.994; C 2.083 -0.604 0.423; H 1.154 -1.986 1.945; H 0.067 -4.284 -0.390; H -1.159 -3.191 -1.024; H -0.577 -3.681 1.972; H -1.986 -4.272 1.066; H -1.771 -2.519 1.350; H 0.585 -1.655 -2.373; H 2.497 0.140 -1.661; H 2.758 -0.007 1.037; C -1.383 2.299 -1.368; C -0.994 2.898 -0.009; C -0.082 1.957 0.776; C -0.572 1.029 1.732; C -2.040 0.810 2.054; C -2.888 0.622 0.788; C -2.071 0.005 -0.346; C -1.409 0.782 -1.335; H -2.351 2.702 -1.723; H -0.632 2.596 -2.117; H -0.480 3.860 -0.159; H -1.887 3.130 0.591; H 0.941 2.318 0.927; H 0.111 0.762 2.547; H -2.106 -0.103 2.668; H -2.432 1.632 2.683; H -3.318 1.579 0.455; H -3.750 -0.027 1.011; H -2.381 -1.002 -0.649; H -1.281 0.313 -2.318"}}, {"species": "Rh(EtCp)(cod)⁺", "spin": "doublet", "⟨S²⟩_in_ωB97M-V": 0.76, "starts_relaxed": {"by the learned potential": 34, "by DFT": 3}, "in_ωB97X-D3(BJ)": {"parts": [{"part": "Rh", "count": 1, "Hirshfeld_charge_e": 0.41, "Hirshfeld_spin": 0.53}, {"part": "EtCp", "count": 1, "distances_Å": {"Rh–C": [2.169, 2.181, 2.221, 2.226, 2.246]}, "Hirshfeld_charge_e": 0.26, "Hirshfeld_spin": 0.3}, {"part": "cod", "count": 1, "distances_Å": {"Rh–C": [2.203, 2.226, 2.228, 2.237]}, "Hirshfeld_charge_e": 0.32, "Hirshfeld_spin": 0.18}], "angles_degrees": {"EtCp–Rh–cod": [164]}, "zero_point_energy_eV": 8.916, "atoms_Å": "Rh 0.000 0.000 0.000; C 1.026 -1.644 1.086; C 0.365 -2.216 -0.033; C -0.653 -3.320 -0.029; C -1.443 -3.460 1.269; C 0.900 -1.574 -1.211; C 1.951 -0.693 -0.818; C 1.972 -0.668 0.608; H 0.842 -1.891 2.131; H -0.106 -4.257 -0.235; H -1.328 -3.184 -0.890; H -0.784 -3.690 2.121; H -2.170 -4.280 1.189; H -1.996 -2.538 1.505; H 0.607 -1.804 -2.236; H 2.562 -0.081 -1.482; H 2.650 -0.081 1.228; C -1.609 2.177 -1.233; C -1.320 2.782 0.154; C -0.318 1.980 0.967; C -0.642 0.995 1.887; C -2.031 0.491 2.203; C -2.942 0.335 0.973; C -2.216 -0.149 -0.273; C -1.680 0.666 -1.260; H -2.549 2.591 -1.640; H -0.820 2.485 -1.937; H -0.917 3.796 0.016; H -2.246 2.903 0.732; H 0.701 2.382 1.015; H 0.130 0.728 2.617; H -1.923 -0.483 2.702; H -2.499 1.161 2.946; H -3.459 1.277 0.745; H -3.735 -0.389 1.211; H -2.383 -1.195 -0.548; H -1.495 0.207 -2.238"}}, {"species": "Rh(EtCp)(cod)⁻", "spin": "doublet", "⟨S²⟩_in_ωB97M-V": 0.76, "starts_relaxed": {"by the learned potential": 30, "by DFT": 3}, "in_ωB97X-D3(BJ)": {"parts": [{"part": "Rh", "count": 1, "Hirshfeld_charge_e": 0.33, "Hirshfeld_spin": 0.71}, {"part": "EtCp", "count": 1, "distances_Å": {"Rh–C": [2.314, 2.44, 2.451, 2.686, 2.696]}, "Hirshfeld_charge_e": -0.62, "Hirshfeld_spin": 0.17}, {"part": "cod", "count": 1, "distances_Å": {"Rh–C": [2.116, 2.119, 2.136, 2.144]}, "Hirshfeld_charge_e": -0.71, "Hirshfeld_spin": 0.12}], "angles_degrees": {"EtCp–Rh–cod": [178]}, "zero_point_energy_eV": 8.7, "atoms_Å": "Rh 0.000 0.000 0.000; C 1.626 -1.966 0.839; C 0.762 -2.304 -0.253; C -0.260 -3.413 -0.289; C -1.269 -3.362 0.861; C 1.141 -1.485 -1.359; C 2.184 -0.606 -0.932; C 2.494 -0.933 0.424; H 1.578 -2.394 1.844; H 0.246 -4.399 -0.285; H -0.803 -3.352 -1.248; H -0.760 -3.419 1.837; H -1.994 -4.194 0.807; H -1.812 -2.405 0.834; H 0.724 -1.553 -2.367; H 2.704 0.126 -1.554; H 3.227 -0.421 1.052; C -2.508 0.418 1.627; C -3.017 0.519 0.170; C -1.956 0.150 -0.865; C -1.096 1.109 -1.459; C -1.085 2.586 -1.098; C -1.027 2.841 0.424; C -0.310 1.725 1.184; C -1.007 0.624 1.757; H -3.075 1.123 2.274; H -2.735 -0.590 2.014; H -3.895 -0.141 0.047; H -3.391 1.539 -0.030; H -2.168 -0.755 -1.449; H -0.716 0.887 -2.466; H -0.183 3.024 -1.561; H -1.950 3.126 -1.541; H -2.047 2.970 0.827; H -0.517 3.803 0.610; H 0.627 2.026 1.674; H -0.563 0.158 2.648"}}], "notes_on_the_results": {"doubts": ["The double hybrid lies 0.70 eV outside the other functionals' range for e⁻ + Rh(EtCp)(cod) → Rh(EtCp)⁻ + cod⁺ + e⁻. Either side may be wrong, as where one determinant describes a species badly.", "The methods disagree on the spin of Rh(cod)⁻: the triplet is lower in PBE0-D3(BJ) and r²SCAN-D4, by up to 0.18 eV. The relaxed Rh(cod)⁻ is taken as the singlet in every method.", "The methods disagree on the spin of EtCp⁺: the singlet is lower in ωB97M-V, by up to 0.08 eV. The relaxed EtCp⁺ is taken as the triplet in every method."]}, "run_times": ["ωB97X-D3(BJ) relaxations of a neutral species, with its vibrations, and its single points in four functionals and with spin–orbit coupling, and its ions at that structure, its Hartree–Fock orbitals and its dipole in small fields, in PySCF (37 atoms): 2,436 s on 32 vCPUs (AMD EPYC).", "search over the ions' shapes, conformers and spins, with the learned potential OrbMol-v2, 5 runs (16 to 37 atoms): 59 to 267 s each on 4 vCPUs (AMD EPYC, Intel Xeon).", "ωB97X-D3(BJ) relaxations of a cation, with its vibrations, and its single points in four functionals and with spin–orbit coupling, in PySCF (37 atoms): 3,521 s on 32 vCPUs (Intel Xeon).", "ωB97X-D3(BJ) relaxations of an anion, with its vibrations, and its single points in four functionals and with spin–orbit coupling, in PySCF (37 atoms): 5,201 s on 32 vCPUs (AMD EPYC).", "ωB97X-D3(BJ) relaxations of a neutral species, with its vibrations, and its single points in four functionals and with spin–orbit coupling, and its ions at that structure, its Hartree–Fock orbitals and its dipole in small fields, in PySCF, 4 runs (16 to 21 atoms): 596 to 2,645 s each on 8 vCPUs (AMD EPYC).", "ωB97X-D3(BJ) relaxations of a cation, with its vibrations, and its single points in four functionals and with spin–orbit coupling, in PySCF, 4 runs (16 to 21 atoms): 622 to 1,079 s each on 8 vCPUs (AMD EPYC, Intel Xeon).", "ωB97X-D3(BJ) relaxations of an anion, with its vibrations, and its single points in four functionals and with spin–orbit coupling, in PySCF, 3 runs (16 to 21 atoms): 391 to 2,226 s each on 8 vCPUs (AMD EPYC, Intel Xeon).", "ωB97X-D3(BJ) relaxations of an anion, in PySCF (20 atoms): 167 s on 8 vCPUs (AMD EPYC)."]}